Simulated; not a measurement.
{"formula": "Au2Zn2In", "space_group": "P4/mbm", "property": "relaxed structure and formation energy", "method": {"name": "r²SCAN", "program": "dft", "known_error": "On alloys and other crystals with few anions or none in our tests, it missed measured formation enthalpies by 0.05 eV per atom and volumes by 1.5% on average. Its competing phases and elements may have used any of our builds. Put on one zero, their energies agreed within 0.13 meV per atom in nine of ten, but about one magnetic run in fifty ended in another state."}, "notes": ["DFT took every step of the relaxation. No distortion of lower symmetry was looked for, except any that an order of spins or orbitals brings, so the crystal may be unstable against one.", "The values with spin–orbit coupling rest on a further run, with no atom moved. All the others leave it out.", "The hull is built from a list of measured and predicted phases of these elements, in the same method. Most of those were relaxed by a learned potential and then loosely by DFT, which in a few left the potential's cell as it was.", "In our tests the cohesive energies of 22 transition metals missed by 0.4 eV per atom on average, and a compound carries its elements' errors in proportion.", "The states at the Fermi level are averaged over about 0.1 eV.", "The formation energy is relative to fcc Au, hcp Zn and tetragonal In.", "Our list of phases has no other structure of this formula, so none was compared."], "caution": "Some of these results are doubtful; see the notes after them.", "structure": {"cell": {"a": 7.871, "c": 2.895}, "sites": [["Au", "4g", 0.1689, 0.6689, 0], ["Zn", "4h", 0.3733, 0.8733, 0.5], ["In", "2a", 0, 0, 0]], "relaxed_in": "r²SCAN", "before_relaxation": {"source": "a calculated one from the Alexandria database", "space_group": "P4/mbm", "cell": {"a": 7.892, "c": 2.987}, "sites": [["Au", "4g", 0.1623, 0.6623, 0], ["Zn", "4h", 0.3666, 0.8666, 0.5], ["In", "2a", 0, 0, 0]]}}, "values": {"formation_energy_eV_per_atom": -0.161, "energy_above_hull_meV_per_atom": 84, "cohesive_energy_eV_per_atom": 2.6, "band_gap_eV": 0.0, "states_at_fermi_level_per_eV_per_atom": 0.28, "unenhanced_sommerfeld_coefficient_mJ_per_K2_per_mol_of_atoms": 0.65, "density_g_per_cm3": 11.84, "volume_Å3_per_atom": 17.93, "magnetic_order": "none", "formation_energy_with_spin_orbit_eV_per_atom": -0.169, "band_gap_with_spin_orbit_eV": 0.0, "states_at_fermi_level_with_spin_orbit_per_eV_per_atom": 0.29, "dimensions_of_bonding": 3, "is_polar": false, "nearest_neighbours_Å": {"Au–Zn": 2.7, "In–In": 2.89}, "neighbours": {"Au": "6 Zn (2 at 2.70 and 4 at 2.76 Å), 2 Au at 2.89 Å and 2 In at 2.93 Å", "Zn": "6 Au (2 at 2.70 and 4 at 2.76 Å), 3 Zn (1 at 2.82 and 2 at 2.89 Å) and 4 In at 3.42 Å", "In": "2 In at 2.89 Å, 4 Au at 2.93 Å and 8 Zn at 3.42 Å"}, "lowest_mixture_of_other_formulas": [{"formula": "AuZn", "space_group": "P2_13", "share_of_atoms": 0.5, "formation_energy_eV_per_atom": -0.232, "structure_is_by_analogy": true}, {"formula": "AuIn2", "space_group": "Fm-3m", "share_of_atoms": 0.3, "formation_energy_eV_per_atom": -0.312, "structure_is_from": "the Materials Project"}, {"formula": "AuZn3", "space_group": "Pm-3n", "share_of_atoms": 0.2, "formation_energy_eV_per_atom": -0.18, "structure_is_from": "the Materials Project"}], "energy_above_that_mixture_meV_per_atom": 84}, "notes_on_the_results": {"notes": ["Started from a learned potential's guess instead, DFT relaxes the crystal into another form, which isn't clearly lower.", "The AuZn in the mixture lies 10 meV per atom below a measured form, which is in space group Pm-3m (COD 1510322).", "No lower state came from starting with parallel spins."]}, "run_times": {"relaxation_and_ground_state": ["The learned potential PET-MAD, first guess at the structure, which DFT may not use (10 atoms): 19 s on 4 vCPUs (AMD EPYC).", "r²SCAN single point, 10 runs (10 atoms): from 12 s (192 k-points, spin-polarised, light settings) to 30 s (500 k-points) on 4 vCPUs (Intel Xeon), summing to 3.2 min.", "r²SCAN relaxation, 3 runs (10 atoms): from 7 s (500 k-points, 6 steps) to 18 s (224 k-points, 8 steps) on 16 vCPUs, summing to 37 s.", "r²SCAN relaxation (10 atoms, 80 k-points, 6 steps): 16 s on 4 vCPUs (Intel Xeon).", "r²SCAN single point with band energies (10 atoms, 252 k-points, bands at 141 k-points): 12 s on 16 vCPUs (Intel Xeon).", "r²SCAN single point with density of states (10 atoms, 108 k-points, 864-point k-mesh for the density of states): 27 s on 4 vCPUs (Intel Xeon).", "r²SCAN+SOC single point with density of states (10 atoms, 108 k-points, 864-point k-mesh for the density of states): 31 s on 16 vCPUs (Intel Xeon).", "Together these used 38 vCPU-minutes."]}}